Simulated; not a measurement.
{"formula": "K3Y(BO3)2", "space_group": "P-3m1", "property": "band gap", "method": {"name": "HSE06, without phonons or spin–orbit coupling, but for the values that name the coupling", "program": "dft", "known_error": "In our tests on crystals other than halides to which it gave 4 to 6 eV, HSE06 missed 14 measured band gaps by 0.4 eV on average, nearly always too narrow, and 28 edges of absorption by as much, either way."}, "caution": "The crystal's structure or ground state is in some doubt; see the notes after the results.", "structure": {"cell": {"a": 5.524, "c": 6.797}, "sites": [["K", "1a", 0, 0, 0], ["K", "2d", "1/3", "2/3", 0.2571], ["Y", "1b", 0, 0, 0.5], ["B", "2d", "1/3", "2/3", 0.702], ["O", "6i", 0.1887, 0.8113, 0.7012]], "relaxed_in": "r²SCAN", "starting_structure": "a calculated one from the Alexandria database"}, "values": {"band_gap_eV": 4.6, "gap_type": "direct", "valence_top_at": "Γ", "conduction_bottom_at": "Γ", "least_direct_gap_eV": 4.6, "band_gap_with_spin_orbit_eV": 4.6}, "ground_state": {"method": "r²SCAN", "program": "dft", "energy_above_hull_meV_per_atom": 6, "band_gap_eV": 3.52, "magnetic_order": "none"}, "notes_on_the_results": {"notes": ["Spin–orbit coupling doesn't change the gap in r²SCAN on this structure, and so is taken not to change HSE06's.", "The remaining notes are on the crystal's structure and ground state.", "The crystal lies 6 meV per atom above another structure of this formula, one from the Materials Project in space group Pnnm."]}, "run_times": {"this_property": ["HSE06 single point with band energies (12 atoms, 36 k-points, bands at 1 k-point): 13 s on 16 vCPUs (Intel Xeon).", "r²SCAN+SOC single point with band energies (12 atoms, 4×4×4 k-mesh, with a search for the band edges over many further k-points): 12 s on 16 vCPUs (Intel Xeon).", "Together these used 6.7 vCPU-minutes.", "Of these, the runs added for a study of the band edges with spin–orbit coupling (methods run: r²SCAN+SOC) used 3.2 vCPU-minutes.", "A calculation may also rest on runs that weren't added for it."]}}